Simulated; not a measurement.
{"formula": "Ca12Al14O33", "space_group": "I-4", "property": "effective masses", "method": {"name": "r²SCAN without spin–orbit coupling or phonons, as the bare bands' conductivity masses, averaged over each edge's carriers at 300 K", "program": "The DFT code and BoltzTraP2 26.3.1", "known_error": "We have no test on bands as narrow as its holes', whose masses depend strongly on the functional, and whose real carriers often hop as small polarons, while in our tests the electrons' masses of 12 semiconductors were 8% off HSE06's."}, "notes": ["A carrier's mass is the harmonic mean over directions.", "The distance to the next band is the least at one k-point, among the states within 0.1 eV of the edge.", "A density-of-states mass gives the effective density of states at 300 K, and can lie under the conductivity mass where a band isn't parabolic.", "Values are capped at 50 mₑ. A heavier mass is only rough, and the interpolation's noise can make it far too light.", "The remaining notes are on the crystal's structure and ground state.", "The gap in r²SCAN is typically 20 to 30% too narrow, by our tests."], "values": {"electron_mass_mₑ": 0.55, "electron_masses_by_direction_mₑ": {"in the ab plane": 0.54, "along c": 0.56}, "electron_density_of_states_mass_mₑ": 0.54, "effective_density_of_conduction_states_at_300_K_per_cm3": 9.9e+18, "conduction_bottom_at": "Γ", "distance_to_the_next_conduction_band_eV": 1.24, "hole_mass_mₑ": "over 50", "hole_masses_by_direction_mₑ": {"in the ab plane": "over 50", "along c": "over 50"}, "hole_density_of_states_mass_mₑ": 26, "effective_density_of_valence_states_at_300_K_per_cm3": 3.3e+21, "valence_top_at": "Γ", "distance_to_the_next_valence_band_eV": 0.0}, "structure": {"cell": {"a": 12.002, "c": 11.903}, "sites": [["Ca", "4e", 0, 0, 0.3213], ["Ca", "4f", 0, 0.5, 0.5144], ["Ca", "8g", 0.1113, 0.2468, 0.1227], ["Ca", "8g", 0.1352, 0.7543, 0.6232], ["Al", "2a", 0, 0, 0], ["Al", "2c", 0, 0.5, 0.25], ["Al", "8g", 0.0165, 0.7692, 0.8567], ["Al", "8g", 0.0181, 0.7304, 0.3925], ["Al", "8g", 0.1259, 0.2504, 0.6256], ["O", "2b", 0, 0, 0.5], ["O", "8g", 0.0353, 0.192, 0.7232], ["O", "8g", 0.0373, 0.308, 0.5249], ["O", "8g", 0.058, 0.5972, 0.3411], ["O", "8g", 0.0594, 0.8932, 0.9207], ["O", "8g", 0.0675, 0.3181, 0.9364], ["O", "8g", 0.0691, 0.1938, 0.3068], ["O", "8g", 0.1473, 0.7114, 0.816], ["O", "8g", 0.1534, 0.7797, 0.4273]], "relaxed_in": "r²SCAN", "starting_structure": "a calculated one from the Alexandria database"}, "ground_state": {"method": "r²SCAN", "program": "dft", "energy_above_hull_meV_per_atom": 17, "magnetic_order": "none"}, "notes_on_the_results": {"notes": ["Holes, whose edge lies at Γ: 350 mₑ in the ab plane and 720 along c, with a harmonic mean of 420. Their density-of-states mass, with all bands and valleys, is 26.0 mₑ. Two bands meet at the edge."]}, "run_times": {"this_property": ["r²SCAN single point with band energies, 5 runs (59 atoms, 16 k-points): from 26 s (bands at 14 k-points) to 5.2 min (bands at 320 k-points) on 16 vCPUs (AMD EPYC), summing to 11 min.", "BoltzTraP2, band interpolation and Boltzmann transport (59 atoms, 4 bands, 136 irreducible k-points): 2 s on 4 vCPUs (Intel Xeon).", "Together these used 3.0 vCPU-hours."]}}